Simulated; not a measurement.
{"formula": "Cs2ZnPH", "space_group": "P2_1/m", "property": "relaxed structure and formation energy", "method": {"name": "r²SCAN+rVV10", "program": "dft"}, "notes": ["A learned potential took the relaxation's first steps, and DFT finished it. No distortion of lower symmetry was looked for, except any that an order of spins or orbitals brings, so the crystal may be unstable against one.", "The hull is built from a list of measured and predicted phases of these elements, in the same method. Most of those were relaxed by a learned potential and then loosely by DFT, which in a few left the potential's cell as it was.", "The formation energy leaves out zero-point energy, which matters with so much hydrogen.", "A label such as Cs1 counts that element's sites, in the structure's order.", "The formation energy is relative to bcc Cs, hcp Zn, black P (measured enthalpies usually start from red P or else from white P, which lies higher) and H₂ molecules.", "Our list of phases has no other structure of this formula, so none was compared.", "The gap in r²SCAN+rVV10 is typically 20 to 30% too narrow, by our tests."], "values": {"formation_energy_eV_per_atom": -0.45, "energy_above_hull_meV_per_atom": 28, "cohesive_energy_eV_per_atom": 2.27, "band_gap_eV": 1.75, "gap_is_direct": false, "least_direct_gap_eV": 1.8, "density_g_per_cm3": 4.12, "volume_Å3_per_atom": 29.27, "magnetic_order": "none", "dimensions_of_bonding": 3, "is_polar": false, "nearest_neighbours_Å": {"Zn–H": 1.69, "Zn–P": 2.32, "Cs–H": 3.06}, "neighbours": {"Cs1": "2 H at 3.17 Å (80° apart), 3 Zn (1 at 3.61 and 2 at 3.70 Å) and 4 P (2 at 3.63 and 2 at 3.91 Å)", "Cs2": "3 H (1 at 3.06 and 2 at 3.17 Å), 3 Zn (1 at 3.58 and 2 at 3.65 Å) and 3 P (2 at 3.61 and 1 at 3.76 Å)", "Zn": "1 H at 1.69 Å and 2 P at 2.32 Å (P–Zn–P 123°) [ZnHP₂ trigonal plane]", "P": "2 Zn at 2.32 Å (123° apart) and 7 Cs at 3.61 to 3.91 Å", "H": "1 Zn at 1.69 Å and 5 Cs (1 at 3.06 and 4 at 3.17 Å)"}, "lowest_mixture_of_other_formulas": [{"formula": "Cs2ZnH4", "space_group": "Pnma", "share_of_atoms": 0.35, "formation_energy_eV_per_atom": -0.363, "structure_is_from": "the Materials Project"}, {"formula": "Cs4ZnP2", "space_group": "R-3m", "share_of_atoms": 0.35, "formation_energy_eV_per_atom": -0.533, "structure_is_by_analogy": true}, {"formula": "CsZnP", "space_group": "P6_3/mmc", "share_of_atoms": 0.3, "formation_energy_eV_per_atom": -0.549, "structure_is_by_analogy": true}], "energy_above_that_mixture_meV_per_atom": 28}, "structure": {"cell": {"a": 7.448, "b": 4.078, "c": 10.261, "beta": 110.11}, "sites": [["Cs", "2e", 0.1833, 0.25, 0.4076], ["Cs", "2e", 0.2124, 0.25, 0.9441], ["Zn", "2e", 0.5342, 0.25, 0.7531], ["P", "2e", 0.624, 0.25, 0.2825], ["H", "2e", 0.776, 0.25, 0.8169]], "relaxed_in": "r²SCAN+rVV10", "before_relaxation": {"source": "a calculated one from the Alexandria database", "space_group": "P2_1/m", "cell": {"a": 7.602, "b": 4.152, "c": 10.495, "beta": 110.25}, "sites": [["Cs", "2e", 0.1915, 0.25, 0.4103], ["Cs", "2e", 0.2182, 0.25, 0.9451], ["Zn", "2e", 0.5327, 0.25, 0.7539], ["P", "2e", 0.625, 0.25, 0.282], ["H", "2e", 0.7749, 0.25, 0.8169]]}}, "notes_on_the_results": {"notes": ["Through its 2 P and 1 H, Zn shares corners with 2 Zn (Zn–P–Zn 123°). That count leaves out Cs.", "No moments survive from a start with parallel spins.", "The band gap is indirect, from a point near k = (0.12, 0, 0.36) to a point near k = (0.5, 0.46, −0.5). The least direct gap lies at a point near k = (0.5, 0.48, −0.5). Here k is in the reciprocal axes of the conventional cell."], "on_the_method": {"known_error": "On compounds with a large volume per atom in our tests, it missed measured formation enthalpies by 0.06 eV per atom and volumes by 1.7% on average. Its competing phases and elements may have used any of our builds. Put on one zero, their energies agreed within 0.13 meV per atom in nine of ten, but about one magnetic run in fifty ended in another state."}}, "run_times": {"relaxation_and_ground_state": ["The learned potential PET-MAD, first guess at the structure, which DFT may not use (10 atoms): 10 s on 4 vCPUs (AMD EPYC).", "r²SCAN+rVV10 single point (10 atoms, 36 k-points, spin-polarised): 16 s on 4 vCPUs (Intel Xeon).", "r²SCAN+rVV10 single point (10 atoms, 140 k-points): 8 s on 16 vCPUs (Intel Xeon).", "r²SCAN+rVV10 relaxation (10 atoms, 36 k-points, 5 steps): 4 s on 16 vCPUs (AMD EPYC).", "r²SCAN+rVV10 single point with band energies, 2 runs (10 atoms, 36 k-points): 4 s (bands at 83 k-points) and 4 s (bands at 46 k-points) on 16 vCPUs (AMD EPYC).", "r²SCAN+rVV10 single point with band energies (10 atoms, 36 k-points, bands at 9 k-points): 10 s on 4 vCPUs (Intel Xeon).", "Together these used 7.7 vCPU-minutes."]}}